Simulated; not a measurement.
{"formula": "Sr5Nb4O15", "space_group": "P-3c1", "property": "band gap under pressure", "method": {"name": "r²SCAN, from cells of slightly less and more volume with the shape and atoms relaxed, at 0 K", "program": "dft", "known_error": "In our tests of r²SCAN on nine mostly stiff crystals without moments, the gap's dE/d ln V was on average 1.0 eV from the measured one and its dE/dP 7 meV per GPa, though a soft crystal's error per GPa can be many times that."}, "notes": ["The remaining notes are on the crystal's structure and ground state.", "In a wide-gap oxide of Ti, V, Nb, Ta, Mo or W, the gap in r²SCAN is typically 0 to 15% below the measured edge of absorption, by our tests."], "values": {"gap_slope_with_pressure_meV_per_GPa": 12.1, "gap_slope_with_log_volume_eV": -1.57, "least_direct_gap_slope_with_log_volume_eV": -1.54, "hydrostatic_bulk_modulus_GPa": 130}, "structure": {"cell": {"a": 5.672, "c": 22.955}, "sites": [["Sr", "2a", 0, 0, 0.25], ["Sr", "4d", "1/3", "2/3", 0.0297], ["Sr", "4d", "1/3", "2/3", 0.3583], ["Nb", "4c", 0, 0, 0.0906], ["Nb", "4d", "1/3", "2/3", 0.1972], ["O", "6f", 0.4568, 0, 0.25], ["O", "12g", 0.1024, 0.3321, 0.4444], ["O", "12g", 0.1198, 0.3322, 0.6539]], "relaxed_in": "r²SCAN", "starting_structure": "a measured one from the Crystallography Open Database"}, "ground_state": {"method": "r²SCAN", "program": "dft", "energy_above_hull_meV_per_atom": 0, "band_gap_eV": 3.42, "magnetic_order": "none"}, "notes_on_the_results": {"notes": ["With 2% less and more volume (steps of 0.02 in ln V), and the shape and atoms relaxed, the pressure changes by +2.71 and −2.49 GPa, which is a bulk modulus of 130 GPa. Each 1% of volume changes a by 0.25% and c by 0.49%.", "The r²SCAN gap changes by +29 meV when squeezed and by −34 meV when stretched, so dE/d ln V is −1.57 eV and dE/dP is 12.1 meV per GPa.", "The least direct gap changes by +28 meV when squeezed and by −34 meV when stretched, so its dE/d ln V is −1.54 eV and its dE/dP is 11.8 meV per GPa."]}, "run_times": {"this_property": ["r²SCAN relaxation in a fixed cell, 5 runs (48 atoms, 98 k-points): from 44 s (4 steps) to 87 s (8 steps) on 16 vCPUs (AMD EPYC), summing to 5.6 min.", "r²SCAN single point with band energies, 3 runs (48 atoms, 16 k-points, bands at 14 k-points): 14 to 18 s each on 16 vCPUs (AMD EPYC), summing to 50 s.", "Together these used 1.7 vCPU-hours."]}}